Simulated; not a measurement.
{"formula": "ScMgNiZn", "space_group": "F-43m", "property": "Bader charges", "method": {"name": "r²SCAN, with Bader's analysis of the density", "program": "our DFT code", "known_error": "In our tests on over 100 crystals, our DFT code's and VASP's mean charges of an element differed by 0.01 e in the median, and by about 0.3 e at most, in perchlorates, where our DFT code's match a calculation with all the electrons."}, "notes": ["A Bader charge is not an oxidation state: in a salt it's usually smaller, and in an alloy it also counts how the atoms share the space.", "Our own script averages the atoms' charges, and gives any maximum of the density on a bond between two like atoms of a non-metal or metalloid to those atoms.", "Electrons between the atoms, as in an electride, count as an atom's unless the density has a maximum there."], "values": {"mean_charges_e": {"Sc": 1.46, "Mg": 1.55, "Ni": -1.68, "Zn": -1.32}, "mean_basin_volumes_Å3": {"Sc": 11.4, "Mg": 5.8, "Ni": 23.8, "Zn": 23.1}}, "structure": {"cell": {"a": 6.352}, "sites": [["Sc", "4a", 0, 0, 0], ["Mg", "4b", 0.5, 0.5, 0.5], ["Ni", "4c", 0.25, 0.25, 0.25], ["Zn", "4d", 0.75, 0.75, 0.75]], "relaxed_in": "r²SCAN", "starting_structure": "a calculated one from the Open Quantum Materials Database"}, "ground_state": {"method": "r²SCAN", "program": "our DFT code", "energy_above_hull_meV_per_atom": 78, "magnetic_order": "none"}, "run_times": {"this_property": ["Our DFT code, r²SCAN single point with Bader charges (4 atoms, 3,456 k-points): 16 s on 4 vCPUs (AMD EPYC)."]}}